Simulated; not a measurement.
{"formula": "Ba2MnSi2O7", "space_group": "P-42_1m", "property": "magnetic ground state among collinear orders", "method": {"name": "r²SCAN+U (U = 1.7 eV on Mn)", "program": "dft", "known_error": "On oxides and halides with a U in our tests, it told rightly whether a magnet has a net moment or is an antiferromagnet in 158 of 184, missed measured ordered moments by 0.3 μB on average, and gave an order to 10 of 11 that really have none. Its competing phases and elements may have used one too. Put on one zero, their energies agreed within 0.13 meV per atom in nine of ten, but about one magnetic run in fifty ended in another state."}, "notes": ["The moments are spins alone, and a site's is that within a sphere whose radius is about 0.4 of its atom's shortest bond.", "In our tests on oxides of divalent Mn or Ni, the gap in r²SCAN with a U was mostly too narrow, by up to 1.8 eV."], "caution": "Some of these results are doubtful; see the notes after them.", "structure": {"cell": {"a": 8.354, "c": 5.385}, "sites": [["Ba", "4e", 0.1655, 0.6655, 0.4902], ["Mn", "2a", 0, 0, 0], ["Si", "4e", 0.3652, 0.8652, 0.047], ["O", "2c", 0, 0.5, 0.86], ["O", "4e", 0.3603, 0.8603, 0.7492], ["O", "8f", 0.0768, 0.2006, 0.8158]], "relaxed_in": "r²SCAN+U (U = 1.7 eV on Mn)", "starting_structure": "a calculated one from the Open Quantum Materials Database"}, "values": {"magnetic_order": "antiferromagnetic", "kind_of_order_is_decided_in_this_method": true, "net_moment_μB_per_formula_unit": 0.0, "site_moments_μB": {"Mn": [4.08, -4.08]}, "list_of_orders": [{"order": "the ground state's order (spins opposed in none of the Mn–Mn pairs at 5.39 Å and all at 5.91 Å)", "energy_meV_per_magnetic_atom": -1.4}, {"order": "spins opposed in all of the Mn–Mn pairs at 5.39 Å and all at 5.91 Å", "energy_meV_per_magnetic_atom": -1.4}, {"order": "spins opposed in none of the Mn–Mn pairs at 5.39 Å and half at 5.91 Å", "energy_meV_per_magnetic_atom": -0.7}, {"order": "spins opposed in all of the Mn–Mn pairs at 5.39 Å and half at 5.91 Å", "energy_meV_per_magnetic_atom": -0.7}, {"order": "parallel spins", "energy_meV_per_magnetic_atom": 0}]}, "ground_state": {"method": "r²SCAN+U", "program": "dft", "energy_above_hull_meV_per_atom": 0}, "notes_on_the_results": {"notes": ["By their coarse meshes of k-points, the list's energies can be several meV off.", "Spins are parallel out to 5.39 Å, and opposed in all of the Mn–Mn pairs at 5.91 Å and in all at 7.99 Å. The spins form alternating (100) layers, 4.2 Å apart.", "This is the lowest state found from six collinear starts. The list's distances and energies, per Mn, are from rougher runs with fewer k-points, on the structure relaxed from parallel spins. With the full k-points, and relaxed only where that promised a gain, this state lies 1.4 meV per Mn below parallel spins. Relaxing this order promised next to no gain, so its structure is the one to which the parallel start relaxed. The list leaves out further states, from +0.1 up."]}}